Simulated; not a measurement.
{"film": "amorphous Ga–Zn oxide (Ga:Zn = 5:1)", "defect": "one F in place of an O", "series": "F atoms in place of O in amorphous Ga–Zn oxide (Ga:Zn = 5:1), from site to site", "method": "Plane-wave PAW DFT in our DFT code, at the one k-point (¼, ¼, ¼) and at the film's own fixed lattice. r²SCAN found the structures, with the middle of a smooth cutoff at 330 eV in the searches and then at 540 eV. HSE06, DD-PBE0 and HISS are single points at those structures, at 510 eV. DD-PBE0 has 1/ε∞ = 0.309 of exact exchange, by the film's calculated ε∞, and HISS is a double range-separated hybrid. An even number of electrons was relaxed without spin, and then tested for a lower magnetic state in r²SCAN, but not in the hybrids. \"HSE06, relaxed\" is no single point, but has each structure converged again in HSE06. At each charge DFT relaxed starting structures about the site. Where a first round of those gave a form of the wanted sort, with an even number of electrons, a learned potential proposed more. The lowest form of that sort was taken, which needn't be the lowest in the cell. Where hops were searched, it then settled, step by step, into any lower minimum that it reaches with its charge kept, either over less than 0.2 eV or, if that minimum is no hop away, by a way no higher than its lowest hop. The film wasn't annealed about it. At +1 it's the ion F⁻ at the chosen O's site, or within 2.5 Å of it. At −1, r²SCAN searched for a form that traps two further electrons on metals, of which one lies within 4.2 Å of that site or of the ion. Where there is none, or the level (+1/−1) lies over the conduction edge, it's a shallow donor as far as this search shows, and any such trap is at most metastable. Its starts had the ion at or beside its site, so that form and level are for an ion that has had no time to diffuse away. Parting into a neutral vacancy and a distant ion is often lower, and is estimated apart, where both were calculated. That adds the vacancy's formation energy to that of the added ion that is its cell's lowest in r²SCAN, with no interaction or barrier. Charge 0 wasn't searched, since all three traps of one electron that we tested gave it to the band in a larger cell. A formation energy has the Fermi level at the same method's conduction edge, counts F from ½F₂ and O from ½O₂ at rest, and has Kumagai and Oba's correction for a charge's images. A level (q/q′) is the Fermi level at which those charges' lowest forms tie. Unless they say otherwise, levels are counted from the same method's conduction edge in the perfect cell, with its atoms at rest, so a positive one is in the band. The valence edge is that cell's highest filled level, and a level under it means that the holes would rather be in the band. Two charges' forms may lie at different places, and what is calculated from both then includes the energy of that move. The edges are from a 2×2×2 mesh through Γ. Electrons that spread over more than a quarter of the atoms are the band's, and give no value. Atoms' charges and spins, lengths and harmonic wavenumbers are r²SCAN's, the last with all but the defect's own atoms held. A free energy adds the ideal gases, those atoms' modes and an O₂'s spin states, less the chosen O's three modes for each O of the film that those atoms include or replace, and no other change in the film's vibrations or edges. To see whether the glass itself had relaxed, each of r²SCAN's forms was undone and relaxed, which can miss a gain. A form one hop away wasn't, and may include one. It's the end of a hop that was recorded, and others may end lower. In, Ga and Zn count as bonded to O, F or N within 2.65, 2.35 and 2.5 Å, and to Cl within 0.35 more. Two anions are bonded within 2.1 Å, or 2.3 with Cl. A metal's count of O leaves out an added O₂. Its bond to O is broken or made if it passes that length by 0.15 Å on both sides. Coordinates are in Å from the middle of the defect's anions, or from the O that has most of a lone hole, as are a form's distances to the chosen site and to other forms. The film's change leaves out any atom that is added or taken out, with its bonds.", "film's_making": "The film is modelled by 8 cubic, periodic and stoichiometric cells of 174 atoms, with no surface and no hydrogen of their own. A learned potential cooled each from a melt, at 10 K/ps from 1,900 to 700 K, at no pressure. r²SCAN relaxed the cells to zero pressure, though a cube keeps a shear stress of about 1 GPa, and aged them: it put a vacancy (neutral, and +2) or a proton at each O, or a hydride beside each metal atom, relaxed, undid that and relaxed again, and kept any form that was over 0.04 eV lower with no O–O or metal–metal bond. A wider search can still find lower ones. A sputtered or ALD film isn't made so, and its structure may differ.", "known_errors": "At 30 sites of ten such defects in three compositions, r²SCAN's search was repeated with up to twice the starts and other random shakes. Of their 55 forms, 51 kept their energy within 0.05 eV. The other four differed by 0.3 to 0.5 eV (20 to 35% of r²SCAN's mean gap), two each way, so a search can miss a lower form. The two that fell were among the five traps beside F or Cl, so the level (+1/−1) may well be too high, there by 0.15 eV. In cells four times as large, relaxed again in r²SCAN at the lower cutoff and with no new search, 55 formation energies moved by 0.13 eV, and 39 levels by 0.12 (root mean squares; both about 9% of that gap). Those of charged added O, of two holes and of two trapped electrons moved by up to 0.5. At the same structures, 16 r²SCAN levels differed in VASP by 0.04 eV, and 47 formation energies by 0.08 (root mean squares; 3 and 6% of that gap). From each method's conduction edge, 27 two-electron levels of added O, and of N, F or Cl in an O's place, lay on average 0.60 eV higher in r²SCAN than in the RPA with G₀W₀'s edge, and 0.42 higher in HSE06 (20 and 14% of G₀W₀'s gap). DD-PBE0's and HISS's differed from the RPA's by 2 and 4% of it (root mean squares).", "lab_check": "No energy or level of this defect in an amorphous film was compared with a measurement, so those and their trends with composition are unchecked. In crystals, the enthalpies of making ZnF₂ and GaF₃ from their metals' oxides and F₂, with O₂ given off, were compared with measured ones, at 298 K and with r²SCAN's harmonic modes. HSE06's were 2.5% off (0.05 eV for each F; a root mean square), within our bar of 0.2 eV, r²SCAN's and DD-PBE0's 3%, and HISS's 6%. In crystalline In₂O₃ and ZnO, r²SCAN's search found no form that traps further electrons. That agrees with measured films of In₂O₃ and (Mg,Zn)O, in which F is a shallow donor, though most of their F gives no carrier. HSE06's gap of amorphous InGaZnO₄ is 21% under measured ones, and DD-PBE0's and HISS's are 8 to 9% over.", "cell": {"atoms": "Ga60 Zn12 O102", "side_Å": 12.89, "film's_density_g/cm³": 5.2}, "site": "cell 2, site 108 (Ga3), an O that was chosen at random, apart from its cell's others", "that_O_in_the_perfect_film": {"its_metals_(and_how_many_O_each_has)": "Ga at 1.79 Å (4 O), Ga at 1.88 Å (4 O), Ga at 1.91 Å (5 O)", "Bader_charge_e": -1.31, "electron's_potential_energy_over_the_mean_at_O_eV": -0.79, "atoms_within_3.5_Å_of_it_xyz": "O 0.00 0.00 0.00; Ga -1.73 0.43 -0.17; Ga 1.50 0.95 -0.64; Ga 0.63 -0.47 1.74; O 2.37 0.20 0.83; O -1.10 -1.38 2.28; O -2.54 0.69 1.45; O 0.84 1.17 2.65; O 1.76 0.78 -2.38; O -2.85 -0.61 -1.18; O 1.30 -2.10 -1.95; O 1.77 2.62 0.07; O -2.32 2.09 -0.62; O -0.71 -0.25 -3.18; Ga 1.06 -0.80 -3.12; Ga 2.30 1.97 1.74"}, "cell's_gap_eV": {"r²SCAN": 2.14, "HSE06": 3.33, "DD-PBE0": 4.63, "HISS": 4.25, "HSE06, relaxed": 3.37}, "calculated_static_permittivity_in_the_correction": 11.0, "charges": [{"charge": "+1", "starting_structures": "27", "it_is": "a fluoride ion", "its_anions": [{"atom": "F", "its_metals_(and_how_many_O_each_has)": "Ga at 1.86 Å (3 O), Ga at 1.99 Å (4 O)", "Bader_charge_e": -0.79}], "from_the_chosen_site_Å": 2.06, "film's_change": {"furthest_move": "O by 2.29 Å", "move_over_0.5_Å": "6 O, 4 Ga and 1 Zn", "bonds_broken": "4 Ga–O and 1 Zn–O", "bonds_made": "4 Ga–O and 1 Zn–O"}, "atoms_within_3.5_Å_xyz": "F 0.00 0.00 0.00; Ga 1.59 -0.24 0.93; Ga -1.24 -0.66 1.41; O 0.48 -1.31 1.99; O -0.60 1.85 -1.54; O -1.95 1.03 1.17; O 2.45 -0.68 -0.57; O -0.31 -1.54 -2.10; Ga -1.41 2.35 0.00; Zn -0.49 0.29 -2.78; O -2.28 -1.69 0.30; Ga 1.45 -1.94 -1.58; O 2.09 1.22 1.84; Ga -1.63 -2.48 -1.26", "its_own_atoms'_wavenumbers_cm⁻¹": [512, 392, 210], "formation_energy_eV": {"r²SCAN": 0.18, "HSE06": 0.49, "DD-PBE0": 1.02, "HISS": 0.86, "HSE06, relaxed": 0.52}, "of_which_the_images'_correction_in_r²SCAN_eV": 0.13, "to_add_for_a_free_energy_eV": {"against": "1 bar of F₂ and 0.2 bar of O₂"}}, {"charge": "−1", "starting_structures": "48, of which 3 shared their charge with a band, or had no bond to hold it", "it_is": "a fluoride ion, with two electrons trapped near it", "its_anions": [{"atom": "F", "its_metals_(and_how_many_O_each_has)": "Ga at 1.90 Å (4 O), Ga at 2.12 Å (3 O)", "Bader_charge_e": -0.79}], "trapped_electrons": {"of_the_highest_filled_level": "Ga with 3 O has 20% (and gains 0.62 e), Ga with 3 O has 20% (and gains 0.56 e)", "closest_of_those_metals": "Ga–Ga at 2.44 Å, against 3.30 in the perfect film"}, "from_the_chosen_site_Å": 1.24, "film's_change": {"furthest_move": "O by 0.73 Å", "move_over_0.5_Å": "1 O and 1 Ga", "bonds_made": "2 Ga–O"}, "atoms_within_3.5_Å_xyz": "F 0.00 0.00 0.00; Ga 0.94 0.58 1.54; Ga -1.01 1.75 -0.64; O -0.67 -0.21 2.42; O 2.34 1.33 0.38; O -2.26 0.66 -1.60; Ga 1.32 2.32 -1.04; O 0.81 -2.66 0.76; O -1.94 1.90 1.03; Ga -0.24 -2.00 2.16; O 1.77 -0.89 2.35; O 1.66 -0.99 -2.48; Ga -2.31 0.65 2.34; O 1.16 2.25 2.42", "its_own_atoms'_wavenumbers_cm⁻¹": [403, 285, 222], "trapped_electrons'_Kohn–Sham_level_from_the_conduction_edge_eV": {"r²SCAN": -1.64, "HSE06": -2.48, "DD-PBE0": -3.67, "HISS": -3.21, "HSE06, relaxed": -2.47}, "formation_energy_eV": {"r²SCAN": -0.15, "HSE06": -0.35, "DD-PBE0": -0.84, "HISS": -0.55, "HSE06, relaxed": -0.37}, "of_which_the_images'_correction_in_r²SCAN_eV": 0.15, "to_add_for_a_free_energy_eV": {"against": "1 bar of F₂ and 0.2 bar of O₂", "100 °C": -0.07}}], "between_the_charges'_forms_in_r²SCAN_Å": {"+1 and −1": 3.0}, "levels_from_the_conduction_edge_eV": {"(+1/−1)": {"r²SCAN": -0.17, "HSE06": -0.42, "DD-PBE0": -0.93, "HISS": -0.71, "HSE06, relaxed": -0.45}}, "stablest_of_these_charges_at_the_conduction_edge,_before_any_hop": {"r²SCAN": "−1", "HSE06": "−1", "DD-PBE0": "−1", "HISS": "−1", "HSE06, relaxed": "−1"}, "those_methods_agree_on_it": true, "formation_energy_of_this_site's_bare_vacancy,_before_any_settling_elsewhere,_by_charge_eV": {"0": {"r²SCAN": 3.31, "HSE06": 3.13, "DD-PBE0": 3.23, "HISS": 3.44, "HSE06, relaxed": 3.13}}, "if_it_parts_into_that_vacancy_and_a_distant_ion": {"added_ions_compared_in_this_cell": 2, "formation_energy_of_the_lowest_at_−1_eV": {"r²SCAN": -3.68, "HSE06": -3.68, "DD-PBE0": -4.27, "HISS": -4.19, "HSE06, relaxed": -3.7}, "its_sum_with_the_neutral_vacancy's_eV": {"r²SCAN": -0.37, "HSE06": -0.55, "DD-PBE0": -1.04, "HISS": -0.75, "HSE06, relaxed": -0.57}, "that_sum_over_the_searched_form_at_−1_eV": {"r²SCAN": -0.21, "HSE06": -0.2, "DD-PBE0": -0.2, "HISS": -0.2, "HSE06, relaxed": -0.19}, "level_(+1/−1)_with_that_sum,_from_the_conduction_edge_eV": {"r²SCAN": -0.28, "HSE06": -0.52, "DD-PBE0": -1.03, "HISS": -0.8, "HSE06, relaxed": -0.54}}, "notes": ["At charge +1, this is the form into which it settled while its hops were searched, 0.53 eV under the first search's lowest in r²SCAN. ", "At charge +1, it settled outside the places or the bonding that were searched, and the values are for where it went."], "note_on_the_runs": "A run of rough relaxations has up to four, with the time of all and the steps of the longest.", "run_times": ["rough r²SCAN relaxations of a search, in our DFT code, 31 runs (174 atoms): 75 to 4,777 s each on 4 vCPUs (AMD EPYC, AMD EPYC 9755, Intel Xeon).", "relaxations with a learned potential, and not DFT, 2 runs (174 atoms): 5 to 6 s each on one shared H100.", "r²SCAN relaxation and single point, in our DFT code, 7 runs (174 atoms): 186 to 355 s each on 8 vCPUs (AMD EPYC, AMD EPYC 9755, Intel Xeon).", "single points in HSE06, DD-PBE0, HISS, with the search for lower states, in our DFT code, 3 runs (174 atoms): 38 to 48 s each on one H100.", "HSE06 relaxation and single point, in our DFT code, 3 runs (174 atoms): 22 to 26 s each on one H100.", "r²SCAN force constants by finite differences, in our DFT code, 4 runs (174 atoms): 199 to 592 s each on 8 vCPUs (AMD EPYC, AMD EPYC 9755, Intel Xeon).", "the molecule F₂ in each method, with its modes, in our DFT code (2 atoms): 155 s on 8 vCPUs (AMD EPYC).", "the molecule O₂ in each method, in our DFT code (2 atoms): 44 s on one H200.", "single points in HSE06, DD-PBE0, HISS, with the search for lower states, in our DFT code (174 atoms): 733 s on 16 vCPUs (AMD EPYC).", "HSE06 relaxation and single point, in our DFT code (174 atoms): 529 s on 16 vCPUs (Intel Xeon).", "single points in r²SCAN, HSE06, DD-PBE0, HISS, with the search for lower states, in our DFT code (174 atoms): 7,914 s on 32 vCPUs (Intel Xeon).", "single points in HSE06, with the search for lower states, in our DFT code (174 atoms): 40 s on one H100."]}